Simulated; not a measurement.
{"film": "Ni2Si", "face": "δ-Ni₂Si(100)", "precursor": "NiCp2", "co_reactants": ["SiCl4", "H2"], "abbreviations": {"CpH": "cyclopentadiene, C5H6", "Cp": "cyclopentadienyl, C5H5"}, "about": "A calculated cycle of thermal atomic layer deposition (ALD), in growth on one face of the film itself, so it says nothing of nucleation on another material. Its values are calculated, and use a measurement only where they say so. The precursor and the process may never have been tried, and volatility wasn't calculated. * marks an adsorbed species, (g) a gas and (s) a solid. Formulas show which atoms are joined, and no multiple bonds.", "caveat": "In rev-vdW-DF2's tests of this slab with Cl, CO and an adatom, a finer k-mesh than the energies' moved an energy of adsorption by up to 0.007 eV (0.5%), a wider cell (where the site was the same) by 0.009 eV (0.7%), and more held layers by 0.07 eV (5.0%), where the percentages are of those energies' mean size. The film is taken to be this form of the crystal, though it may grow in another, or be amorphous.", "series": ["Thermal ALD on δ-Ni₂Si(100) with SiCl4 and then H2, in which the metal's precursor changes", "Thermal ALD on δ-Ni₂Si(100) from NiCp2, in which the co-reactant changes", "Thermal ALD from NiCp2 and SiCl4 and then H2, in which the film or its face changes"], "conditions": "NiCp2 at 10 Pa for 2 s, then SiCl4 at 100 Pa for 10 s, then H2 at 100 Pa for 10 s, each followed by 5 s in vacuum.", "method": {"slab": "The slab was cut from the crystal at rev-vdW-DF2's lattice (a = 5.016, b = 3.715, c = 7.040 Å), and is 6.9 Å thick, with its lowest 44% of atoms held and Ni outermost. In rev-vdW-DF2 it had the lowest surface energy, by only 1 to 3%, of 57 endings of 9 low-index faces that aren't polar, each in its smallest cell, at chemical potentials midway between those of the film's equilibria with its two neighbouring solids.", "dft": "Plane-wave PAW DFT in our DFT code. Each adsorbed fragment and each step was calculated alone on a slab about 11 to 14 Å wide. Learned potentials proposed poses and paths, and rev-vdW-DF2 gave the structures and the adsorbates' harmonic vibrations. r²SCAN+rVV10, optB88-vdW and RPBE are single points on those. optB88-vdW is close kin to rev-vdW-DF2, so their agreement shows little. RPBE has no dispersion, and can leave a molecule unbound on those structures, which acts as a false barrier to its landing, so its kinetics means little for bulky precursors.", "network": "The steps were listed by rule: the loss of each ligand, the scissions of small fragments, chosen transfers of H and of ligands, and the ways to volatile products. A step outside that list may be faster. A metal complex or silane that any of our cycles doses is taken only in the pose in which it lands, even where a step makes it on the face. Some have a form that is lower by 0.2 to about 2 eV, so such a step can be far too slow. A larger ligand breaks down only by the one or two routes that a rough search with the learned potential PET-MAD found easiest, and takes H in one order. That choice matters: for one Ru precursor, adding other cycles' carbon fragments cut the growth 7 to 600 times, and the precursor's own deposition thousands of times.", "rates": "Harmonic transition-state theory, on the adsorbates' own modes less a saddle's lowest, with those under 50 cm⁻¹ raised to that, and ideal gases with their full entropy. There's no tunnelling, and equivalent paths count once. Diffusion and a molecule's landing in its adsorbed state are assumed to have no barrier. An atom joins or leaves a solid, with no barrier, as a bare adatom. On a flat face a lone one usually lies well above the solid, so the last ligand may leave more easily at a real step or island. A metal atom can also do so with one of the face's O, as at a kink, and in a further run with one halogen. Either can give etching, which may or may not be real. Where DFT's layers of a compound film's own elements, or of Al or Zn, gather into islands, atoms also pass straight between those and the solids, which can speed etching as well as growth, though a step's values are a lone adatom's. Other atoms first have to leave theirs.", "simulation": "Our own mean-field rate equations, with 15 sites a nm² and nothing fitted to measurements, ran from the clean face for up to 100 cycles. Residues can go on building up for thousands, so even a growth that isn't marked as still changing may later fall, or stop. By-products never return, one with a metal, Si or B but no C or H leaves no faster than its vapour pressure in that functional allows (where it isn't also a reactant, and the calculated solids and 100 Pa of O2 can make it up; RPBE's is often many powers of ten above the others', and can give false etching), and the face keeps its structure. In a cycle, residues stay on top and block the face, and a solid that their chemical potentials favour is only noted. The precursor was also run by itself, on the steps that all its cycles on this face share, and once more with its metal's carbides, nitrides, oxides and phosphides free to grow and one atomic layer of the film within reach. Any carbon of its own can also become graphite, with no barrier, in a third such run, and in no other. In those three its own O, and its N except on a nitride, are crowded as its other fragments are. No other solid has a surface of its own, so the model can miss the growth of an oxide that ends a real window. The cycles ended sooner only where they repeated exactly, or were very slow to integrate. Any others are marked as still changing if their deposit varied by over 5% plus 0.005 atoms a nm² in the last 30, unless they swing. A swing's mean can depend on the time steps. The metal and each calculated compound of the film's two elements can grow, with no barrier to nucleation or to mixing, though a bare metal atom reaches a compound only through its pure solid, and one atomic layer of the earlier film can react in each cycle, or in the whole of a reactant's run by itself. Many windows rest on that depth. Si or B that nothing takes up stays adsorbed, so its dose limits itself by assumption. Bare foreign adatoms that are under 1e-20 a site name no solid, unless the face also holds islands of them, or bare carbon chains.", "crowding": "A fragment's binding weakens as in DFT's layers of it, or of one with the same two or more atoms other than H, and steeply beyond the densest, which a small cell can make too sharp for a large ligand. Any other, and NH3, is raised by the layer's spreading pressure times its van der Waals footprint, and if it's volatile by at most its binding. Any attraction in DFT's layers is left out, unless single atoms gather into islands. A gas with a calculated vapour pressure counts as volatile above 1e-4 Pa, a sharp switch that can itself start or stop the growth. Only this cycle's own layers lend their curves, so another cycle on this face may crowd the same fragment differently. A molecule that may lie on top of the layer takes almost no room, so one that evaporates slowly can pile up past a layer. A metal complex's saddle is raised as its reactants are, and any other by the mean of its two sides. There are no hydrogen bonds between unlike species, so NH3 and H2O are hindered too much. In 5678 of our rev-vdW-DF2 calculations of a fragment or a saddle in a layer of another, made after this rule was chosen, the mean rise was 0.52 eV, and 0.80 eV by this rule, whose mean error was 0.50 eV (77% of the rises' mean size). 40% of those layers were of O, CO, Cl or F, and 75% on pure metals. A full layer can jam, since a step's products need their whole size in it, which can give a false lack of growth. Growth can be very sensitive to those sizes: making one residue 7% smaller cut one cycle's a hundredfold, and giving fragments that differ only in H their own sizes, in place of one, moved some onsets by over 200 K, in several functionals alike. The model also assumes that H crowds only H, that bare metal atoms crowd only each other, that a co-reactant's own O, N, halogen, Si, B, Al or Zn species crowd only each other (but for O beside a halide or oxide precursor), and that all the rest crowd each other. In DFT's layers those groups do crowd each other. The assumption stands in for a real layer's defects and for reactions on top of it, so the groups' amounts can add up to more than a real face holds. One further run has a single group. Where a layer was calculated in two cells, and its lone fragment binds more strongly in the wider one than in the narrower, that gain is left out, as is any smaller repulsion."}, "checks_against_measurements": ["This model missed our pass mark against published processes (70% of each outcome right, and temperatures within 50 K, better than guessing their median and 75% in order). So did an earlier version, whose cases guided its changes. It ran at its own doses, on flat faces, and is fitted to no case, but wasn't built blind to any. Growth counted, self-limited or not, at any temperature that the paper tried, unless one foreign solid stayed favoured. The figures are rev-vdW-DF2's. Its new cases are too few for a pass. Of 6 processes that grew the metal, it grew it in 3, but all of those are just old cases with one more dose. In 6 that grew an oxide or a nitride, it grew no metal, but nothing else either. For 7 precursors, its temperatures of decomposition were a mean 219 K from the published ones (42% of the absolute temperature; +162 K with its sign), or 120 K (23%; +40 K) if their carbon can become graphite, against 85 K for guessing their median. Many of the published ones are only upper bounds, and one is disputed. On the old cases, which are no test of the changes, it grew the metal in 19 of the 24 that did (RPBE in 4, and rev-vdW-DF2 in 2 if every adsorbate crowds every other), and wrongly in 3 of the 11 that didn't. It was off by 78 K (16%; +58 K) in 18 lowest reported temperatures of growth, against 47 K for guessing, and by 267 K (50%; +255 K) in 8 of decomposition, or 126 K (24%; +37 K) with graphite, against 86 K. Temperatures outside 50 to 650 °C count as those ends, and without graphite 9 of the 15 precursors didn't decompose below 650 °C. Most of the processes that grew the metal burn the ligands of Ru, Rh or Ir, and none confirms the model's growth from a chloride, or of a silicide or an aluminide.", "Against the tabulated enthalpies of 26 whole reactions of 12 precursors (halides, carbonyls and RuO₄), for each molecule of precursor, the mean absolute error was 1.57 eV (47% of the mean size) in rev-vdW-DF2, 1.59 (47%) in r²SCAN+rVV10, 1.94 (57%) in optB88-vdW and 1.76 (52%) in RPBE. Every one was too far uphill in every method, so the methods' spread doesn't show this error. VASP repeated three of them in all but RPBE, and was a further 0.05 to 0.36 eV uphill (2% to 13% of the error). In rev-vdW-DF2, 93 differences between them of over 0.3 eV (5.1 on average) were 15% off, and 95% had the right sign. So rev-vdW-DF2 missed our pass mark (0.5 eV and 15%). For 3 that burn two precursors' ligands, the mean absolute error was 5.53 eV (8.9% of the mean size) in rev-vdW-DF2, 4.46 (7.1%) in r²SCAN+rVV10, 5.67 (9.1%) in optB88-vdW and 4.88 (7.8%) in RPBE. So rev-vdW-DF2 missed our pass mark (the same).", "Against 15 barriers of small molecules on Ru, Rh, Ir and NiAl, derived from measurements (three are those of functionals that match molecular beams, one of them RPBE), the mean absolute error was 0.41 eV (46% of the mean size) in rev-vdW-DF2, 0.50 (55%) in r²SCAN+rVV10, 0.35 (39%) in optB88-vdW and 0.16 (18%) in RPBE. On average rev-vdW-DF2 put the 7 from the gas 0.56 eV (77%) too low, the 5 splittings on the surface 0.29 eV (31%) too low and the 3 recombinations 0.28 eV (22%) too high. In rev-vdW-DF2, 29 differences between them of over 0.2 eV (0.87 on average) were 58% off, and 86% had the right sign. So rev-vdW-DF2 missed our pass mark (0.2 eV and 25%, with differences under 50% off and 85% right in sign). RPBE met it. Trends between faces are barely tested. No measured case had a halogen, a precursor or a large ligand, or was on Mo or a silicide.", "Against 9 binding energies of H, O and small molecules on Ru, Rh and Ir, derived from measurements, the mean absolute error was 0.33 eV (29% of the mean size) in rev-vdW-DF2, 0.49 (43%) in r²SCAN+rVV10, 0.33 (29%) in optB88-vdW and 0.29 (25%) in RPBE. In rev-vdW-DF2, all of them were too strong. RPBE's error is mostly that of NH₃ and two alkanes, which it binds too weakly or not at all. In rev-vdW-DF2, 7 differences between them of over 0.2 eV (0.61 on average) were 25% off, and 100% had the right sign. So rev-vdW-DF2 missed our pass mark (0.2 eV and 25%, with differences under 50% off and 85% right in sign). Trends between faces are barely tested. No measured case had a halogen, a precursor or a large ligand, or was on Mo or a compound."], "this_network": {"fragments": 72, "steps": {"with a saddle": 94, "with no saddle on their lowest proposed path": 2, "with an estimated top": 1, "dropped, since a fragment of theirs falls apart by itself": 1}, "layers": 14}, "how_steps_are_given": "Each functional's list is the reaction energy and the barrier (electronic, in eV), and log10 of the rate constant per second at 200, 300 and 400 °C. All are for the bare face, and count from reactants that lie apart, so crowding changes them. A rate is the constant times each reactant's coverage, and a landing's is for one site at its dose's pressure. The bonds and the prefactor are rev-vdW-DF2's, and the prefactor goes with the electronic barrier at 300 °C. The lists of fastest steps rank only scissions, chosen transfers and desorption, and not additions or most other reverse steps, which may be faster.", "cycle": {"simulation": "rev-vdW-DF2's at 300 °C", "outcome": "self-limited growth; a dose converts or removes nearly all of the main solid within reach, so the amounts may depend on that assumed depth", "its last cycle's balance for each Ni atom, to two figures, without traces but with side reactions, which an endless supply of gas can make huge": "NiCp2(g) + 0.51 SiCl4(g) + 2.1 H2(g) → 0.49 Ni2Si(s) + 0.05 cyclo[CH2CH2CH2CHCH](g) + 1.9 CpH(g) + 2 HCl(g)", "route": "One closed route along that cycle's net flows, for one unit of Ni2Si. Others run beside it, so its net reaction needn't be the balance.", "net": {"reaction": "2 NiCp2(g) + SiCl4(g) + 4 H2(g) → Ni2Si(s) + 4 CpH(g) + 4 HCl(g)", "electronic energy, and free energy at 200, 300 and 400 °C with each gas at 1 bar, in eV": {"rev-vdW-DF2": [-0.49, -1.27, -1.49, -1.69], "r²SCAN+rVV10": [0.46, -0.32, -0.54, -0.74], "optB88-vdW": [-0.17, -0.94, -1.17, -1.37], "RPBE": [-0.71, -1.48, -1.7, -1.9]}, "agreement": "The functionals agree on the sign at 300 °C, where they differ by up to 1.16 eV, or 95% of its mean size.", "by_other_methods": {"about": "Enthalpy at 298 K, partly from measurement. The gases and the solid's free atoms are in each method, in Gaussians, with rev-vdW-DF2's vibrations. The atoms condense by their elements' measured enthalpies of sublimation (CRC Handbook, 2000), and a compound forms from its elements in rev-vdW-DF2. It has no spin–orbit coupling, whose lowering of a heavy atom would put deposition further downhill. No rate or simulation uses it. Against the tabulated enthalpies of 12 reductions of gaseous halides and oxides by H₂, the mean absolute error was 0.46 eV (20% of the mean size) in ωB97M-V, 0.55 (23%) in ωB97M(2) and 0.35 (15%) in CCSD(T). So ωB97M-V missed our pass mark (0.5 eV and 15%). On the 26 reactions by which the slabs' methods were checked, the mean absolute error was 0.72 eV (21% of the mean size) in ωB97M-V, 0.85 (25%) in ωB97M(2) and 0.32 (9.4%) in CCSD(T). On the 3 that burn ligands, the mean absolute error was 1.68 eV (2.7% of the mean size) in ωB97M-V, 1.68 (2.7%) in ωB97M(2) and 0.32 (2.1%) in CCSD(T) (on the 1 that gave a value). No scored case had Rh or Ir. The double hybrid ωB97M(2) can break down on Ni and Co complexes: it gives 4.0 eV for Ni(CO)4 → Ni + 4 CO, over twice CCSD(T)'s 1.9. No scored case had Co.", "enthalpy_at_25_°C_eV": {"CCSD(T)": 0.98, "ωB97M-V": -0.13, "ωB97M(2)": 1.67}}}, "doses": [{"dose": "NiCp2", "sum": "55/14 Ni2Si(s) + 2 NiCp2(g) + 3/2 Si* → 2/7 Ni31Si12(s) + Ni(cyclo[CCHCHCHCH])(Cp)* + 2 cyclo[CH(Si)CHCHCHCH]* + 1/2 H2(g)", "steps": [{"step": "NiCp2(g) → NiCp2*", "times": "2", "rev-vdW-DF2": [-1.74, 0.0, 3.8, 3.7, 3.7], "r²SCAN+rVV10": [-1.61, 0.0, 3.8, 3.7, 3.7], "optB88-vdW": [-1.68, 0.0, 3.8, 3.7, 3.7], "RPBE": [-0.43, 0.0, 2.8, 2.1, 1.7]}, {"step": "NiCp2* → Ni(Cp)* + (Cp)*", "times": "2", "note": "Its top is the highest of several saddles.", "rev-vdW-DF2": [-2.47, 0.64, 7.1, 8.1, 8.8], "r²SCAN+rVV10": [-2.49, 0.71, 6.3, 7.5, 8.3], "optB88-vdW": [-2.37, 0.72, 6.3, 7.5, 8.3], "RPBE": [-1.6, 1.12, 2.0, 3.9, 5.2], "bonds_at_the_saddle": "Ni–C 2.04 Å", "log10_prefactor": 13.8}, {"step": "Ni(Cp)* → Ni(cyclo[CCHCHCHCH])* + H*", "rev-vdW-DF2": [0.58, 0.79, 6.1, 7.2, 8.1], "r²SCAN+rVV10": [0.54, 0.74, 6.5, 7.6, 8.4], "optB88-vdW": [0.72, 0.96, 4.2, 5.8, 6.8], "RPBE": [0.68, 0.96, 4.2, 5.7, 6.8], "bonds_at_the_saddle": "C–H 1.91 Å", "log10_prefactor": 14.2}, {"step": "Ni(cyclo[CCHCHCHCH])* → Ni* + cyclo[CCHCHCHCH]*", "rev-vdW-DF2": [0.41, 0.71, 4.7, 6.1, 7.0], "r²SCAN+rVV10": [0.43, 0.78, 4.0, 5.4, 6.5], "optB88-vdW": [0.34, 0.64, 5.4, 6.7, 7.5], "RPBE": [0.25, 0.64, 5.5, 6.7, 7.6], "bonds_at_the_saddle": "Ni–C 3.31 Å", "log10_prefactor": 12.3}, {"step": "Ni(Cp)* + cyclo[CCHCHCHCH]* → Ni(cyclo[CCHCHCHCH])(Cp)*", "rev-vdW-DF2": [-0.52, 0.05, 12.9, 12.9, 12.9], "r²SCAN+rVV10": [-0.52, 0.04, 13.0, 13.0, 13.0], "optB88-vdW": [-0.47, 0.12, 12.2, 12.3, 12.3], "RPBE": [-0.36, 0.17, 11.6, 11.8, 11.9], "bonds_at_the_saddle": "Ni–C 2.55 Å", "log10_prefactor": 13.3}, {"step": "2 H* → H2*", "times": "1/2", "rev-vdW-DF2": [-0.04, 0.4, 9.3, 10.1, 10.7], "r²SCAN+rVV10": [-0.05, 0.37, 9.7, 10.4, 10.9], "optB88-vdW": [-0.09, 0.4, 9.4, 10.2, 10.7], "RPBE": [-0.01, 0.47, 8.7, 9.6, 10.2], "bonds_at_the_saddle": "H–H 1.59 Å", "log10_prefactor": 13.7}, {"step": "H2* → H2(g)", "times": "1/2", "rev-vdW-DF2": [0.58, 0.58, 9.0, 9.9, 10.6], "r²SCAN+rVV10": [0.73, 0.73, 7.4, 8.6, 9.5], "optB88-vdW": [0.52, 0.52, 9.7, 10.5, 11.1], "RPBE": [0.37, 0.37, 11.2, 11.7, 12.1], "log10_prefactor": 15.0}, {"step": "Ni* → Ni(s)", "reaction_energy_eV": {"rev-vdW-DF2": -0.06, "r²SCAN+rVV10": -0.2, "optB88-vdW": -0.02, "RPBE": 0.08}}, {"step": "(Cp)* + Si* → cyclo[CH(Si)CHCHCHCH]*", "times": "2", "rev-vdW-DF2": [-0.32, 0.34, 8.3, 9.0, 9.5], "r²SCAN+rVV10": [-0.57, 0.21, 9.8, 10.2, 10.5], "optB88-vdW": [-0.26, 0.37, 8.0, 8.7, 9.3], "RPBE": [-0.25, 0.37, 8.0, 8.7, 9.3], "bonds_at_the_saddle": "Si–C 2.94 Å", "log10_prefactor": 12.0}, {"step": "Ni(s) + Si* → NiSi(s)", "reaction_energy_eV": {"rev-vdW-DF2": -0.54, "r²SCAN+rVV10": -0.59, "optB88-vdW": -0.5, "RPBE": -0.42}}, {"step": "31/19 NiSi(s) → 1/19 Ni31Si12(s) + Si*", "times": "0.6129", "reaction_energy_eV": {"rev-vdW-DF2": 0.09, "r²SCAN+rVV10": 0.13, "optB88-vdW": 0.09, "RPBE": -0.04}}, {"step": "31/7 Ni2Si(s) → 2/7 Ni31Si12(s) + Si*", "times": "0.8871", "reaction_energy_eV": {"rev-vdW-DF2": 0.79, "r²SCAN+rVV10": 0.94, "optB88-vdW": 0.69, "RPBE": 0.68}}]}, {"dose": "SiCl4", "sum": "2/7 Ni31Si12(s) + SiCl4(g) + 2 cyclo[CH(Si)CHCHCHCH]* → 31/7 Ni2Si(s) + 2 cyclo[CH(SiCl2)CHCHCHCH]*", "steps": [{"step": "SiCl4(g) → SiCl4*", "rev-vdW-DF2": [-0.95, 0.0, 4.8, 4.8, 4.7], "r²SCAN+rVV10": [-1.14, 0.0, 4.8, 4.8, 4.7], "optB88-vdW": [-0.99, 0.0, 4.8, 4.8, 4.7], "RPBE": [0.09, 0.09, 0.0, 0.4, 0.7]}, {"step": "SiCl4* → SiCl3* + Cl*", "rev-vdW-DF2": [-1.15, 0.4, 8.4, 9.1, 9.6], "r²SCAN+rVV10": [-1.18, 0.45, 7.9, 8.7, 9.3], "optB88-vdW": [-1.1, 0.44, 8.0, 8.8, 9.3], "RPBE": [-1.02, 0.5, 7.3, 8.2, 8.8], "bonds_at_the_saddle": "Si–Cl 2.08 Å", "log10_prefactor": 12.6}, {"step": "SiCl3* → SiCl2* + Cl*", "rev-vdW-DF2": [-0.22, 0.22, 10.3, 10.7, 10.9], "r²SCAN+rVV10": [-0.31, 0.11, 11.4, 11.6, 11.7], "optB88-vdW": [-0.08, 0.37, 8.7, 9.3, 9.8], "RPBE": [-0.03, 0.39, 8.4, 9.1, 9.6], "bonds_at_the_saddle": "Si–Cl 2.92 Å", "log10_prefactor": 12.6}, {"step": "SiCl2* → SiCl* + Cl*", "rev-vdW-DF2": [-0.13, 0.1, 11.6, 11.8, 11.9], "r²SCAN+rVV10": [-0.01, 0.17, 10.9, 11.2, 11.4], "optB88-vdW": [-0.16, 0.09, 11.8, 11.9, 12.0], "RPBE": [-0.35, 0.09, 11.7, 11.9, 12.0], "bonds_at_the_saddle": "Si–Cl 2.75 Å", "log10_prefactor": 12.7}, {"step": "SiCl* → Cl* + Si*", "rev-vdW-DF2": [-0.21, 0.32, 8.9, 9.5, 9.9], "r²SCAN+rVV10": [-0.26, 0.32, 9.0, 9.6, 10.0], "optB88-vdW": [-0.17, 0.35, 8.6, 9.2, 9.7], "RPBE": [0.03, 0.52, 6.8, 7.8, 8.4], "bonds_at_the_saddle": "Si–Cl 2.28 Å", "log10_prefactor": 12.3}, {"step": "cyclo[CH(Si)CHCHCHCH]* + Cl* → cyclo[CH(SiCl)CHCHCHCH]*", "times": "2", "note": "Its lowest proposed path had no saddle. Any further barrier is the height of a pose on that path over the lowest one.", "rev-vdW-DF2": [0.34, 0.34, 8.8, 9.5, 9.9], "r²SCAN+rVV10": [0.45, 0.45, 7.6, 8.5, 9.1], "optB88-vdW": [0.29, 0.29, 9.4, 9.9, 10.3], "RPBE": [0.27, 0.27, 9.6, 10.1, 10.5], "log10_prefactor": 12.5}, {"step": "cyclo[CH(SiCl)CHCHCHCH]* + Cl* → cyclo[CH(SiCl2)CHCHCHCH]*", "times": "2", "rev-vdW-DF2": [0.06, 0.34, 8.9, 9.5, 10.0], "r²SCAN+rVV10": [0.13, 0.47, 7.5, 8.4, 9.0], "optB88-vdW": [-0.07, 0.2, 10.3, 10.7, 11.0], "RPBE": [0.03, 0.33, 8.9, 9.5, 10.0], "bonds_at_the_saddle": "Si–Cl 3.01 Å", "log10_prefactor": 12.5}, {"step": "2/7 Ni31Si12(s) + Si* → 31/7 Ni2Si(s)", "reaction_energy_eV": {"rev-vdW-DF2": -0.79, "r²SCAN+rVV10": -0.94, "optB88-vdW": -0.69, "RPBE": -0.68}}]}, {"dose": "H2", "sum": "Ni(cyclo[CCHCHCHCH])(Cp)* + 2 cyclo[CH(SiCl2)CHCHCHCH]* + 9/2 H2(g) → 1/2 Ni2Si(s) + 4 CpH(g) + 4 HCl(g) + 3/2 Si*", "steps": [{"step": "Ni(cyclo[CCHCHCHCH])(Cp)* → Ni(Cp)* + cyclo[CCHCHCHCH]*", "rev-vdW-DF2": [0.52, 0.58, 7.0, 8.1, 8.8], "r²SCAN+rVV10": [0.52, 0.56, 7.2, 8.2, 8.9], "optB88-vdW": [0.47, 0.59, 6.9, 8.0, 8.7], "RPBE": [0.36, 0.53, 7.5, 8.4, 9.1], "bonds_at_the_saddle": "Ni–C 2.55 Å", "log10_prefactor": 13.1}, {"step": "cyclo[CH(SiCl2)CHCHCHCH]* → cyclo[CH(SiCl)CHCHCHCH]* + Cl*", "times": "2", "rev-vdW-DF2": [-0.06, 0.28, 9.8, 10.3, 10.6], "r²SCAN+rVV10": [-0.13, 0.34, 9.1, 9.7, 10.2], "optB88-vdW": [0.07, 0.27, 9.9, 10.4, 10.7], "RPBE": [-0.03, 0.3, 9.5, 10.1, 10.5], "bonds_at_the_saddle": "Si–Cl 3.01 Å", "log10_prefactor": 12.7}, {"step": "cyclo[CH(SiCl)CHCHCHCH]* → cyclo[CH(Si)CHCHCHCH]* + Cl*", "times": "2", "note": "Its lowest proposed path had no saddle. Any further barrier is the height of a pose on that path over the lowest one.", "rev-vdW-DF2": [-0.34, 0.0, 12.2, 12.2, 12.2], "r²SCAN+rVV10": [-0.45, 0.0, 12.2, 12.2, 12.2], "optB88-vdW": [-0.29, 0.0, 12.1, 12.2, 12.2], "RPBE": [-0.27, 0.0, 12.1, 12.1, 12.1], "log10_prefactor": 12.2}, {"step": "cyclo[CH(Si)CHCHCHCH]* → (Cp)* + Si*", "times": "2", "rev-vdW-DF2": [0.32, 0.67, 6.6, 7.9, 8.7], "r²SCAN+rVV10": [0.57, 0.78, 5.4, 6.9, 7.9], "optB88-vdW": [0.26, 0.63, 7.0, 8.2, 9.0], "RPBE": [0.25, 0.62, 7.1, 8.3, 9.1], "bonds_at_the_saddle": "Si–C 2.94 Å", "log10_prefactor": 13.7}, {"step": "H2(g) → H2*", "times": "9/2", "rev-vdW-DF2": [-0.58, 0.0, 5.8, 5.7, 5.7], "r²SCAN+rVV10": [-0.73, 0.0, 5.8, 5.7, 5.7], "optB88-vdW": [-0.52, 0.0, 5.8, 5.7, 5.7], "RPBE": [-0.37, 0.0, 5.8, 5.7, 5.7]}, {"step": "H2* → 2 H*", "times": "9/2", "rev-vdW-DF2": [0.04, 0.44, 9.3, 10.0, 10.5], "r²SCAN+rVV10": [0.05, 0.41, 9.6, 10.2, 10.7], "optB88-vdW": [0.09, 0.48, 8.9, 9.6, 10.2], "RPBE": [0.01, 0.48, 8.9, 9.7, 10.2], "bonds_at_the_saddle": "H–H 1.59 Å", "log10_prefactor": 13.9}, {"step": "Ni(Cp)* + H* → Ni* + CpH*", "note": "Its top is the highest of several saddles.", "rev-vdW-DF2": [-0.03, 0.63, 6.0, 7.1, 8.0], "r²SCAN+rVV10": [0.05, 0.62, 6.1, 7.2, 8.0], "optB88-vdW": [-0.11, 0.69, 5.4, 6.7, 7.5], "RPBE": [-0.15, 0.68, 5.5, 6.7, 7.6], "bonds_at_the_saddle": "Ni–C 2.01 Å, C–H 1.47 Å", "log10_prefactor": 12.7}, {"step": "cyclo[CCHCHCHCH]* + H* → (Cp)*", "rev-vdW-DF2": [-0.65, 0.37, 9.1, 9.8, 10.3], "r²SCAN+rVV10": [-0.5, 0.36, 9.2, 9.9, 10.4], "optB88-vdW": [-0.74, 0.37, 9.2, 9.9, 10.4], "RPBE": [-0.62, 0.44, 8.4, 9.2, 9.8], "bonds_at_the_saddle": "C–H 1.82 Å", "log10_prefactor": 13.1}, {"step": "(Cp)* + H* → CpH*", "times": "3", "rev-vdW-DF2": [-0.37, 0.68, 5.1, 6.4, 7.3], "r²SCAN+rVV10": [-0.43, 0.64, 5.4, 6.7, 7.5], "optB88-vdW": [-0.43, 0.73, 4.6, 5.9, 6.9], "RPBE": [-0.46, 0.71, 4.7, 6.1, 7.0], "bonds_at_the_saddle": "C–H 1.59 Å", "log10_prefactor": 12.3}, {"step": "CpH* → CpH(g)", "times": "4", "rev-vdW-DF2": [2.15, 2.15, -4.3, -0.4, 2.2], "r²SCAN+rVV10": [2.41, 2.41, -7.1, -2.7, 0.3], "optB88-vdW": [2.06, 2.06, -3.3, 0.3, 2.9], "RPBE": [0.99, 0.99, 8.1, 9.8, 10.9], "log10_prefactor": 18.5}, {"step": "Cl* + H* → HCl*", "times": "4", "rev-vdW-DF2": [1.07, 1.12, 2.1, 4.2, 5.7], "r²SCAN+rVV10": [1.16, 1.21, 1.1, 3.4, 5.0], "optB88-vdW": [1.04, 1.11, 2.3, 4.4, 5.9], "RPBE": [0.94, 1.0, 3.4, 5.3, 6.7], "bonds_at_the_saddle": "Cl–H 1.34 Å", "log10_prefactor": 14.1}, {"step": "HCl* → HCl(g)", "times": "4", "rev-vdW-DF2": [0.49, 0.49, 9.5, 10.2, 10.7], "r²SCAN+rVV10": [0.6, 0.6, 8.3, 9.2, 9.9], "optB88-vdW": [0.49, 0.49, 9.5, 10.2, 10.7], "RPBE": [0.12, 0.12, 13.0, 13.1, 13.1], "log10_prefactor": 14.5}, {"step": "Ni* → Ni(s)", "values": "as above"}, {"step": "Ni(s) + Si* → NiSi(s)", "values": "as above"}, {"step": "2 NiSi(s) → Ni2Si(s) + Si*", "times": "1/2", "reaction_energy_eV": {"rev-vdW-DF2": -0.07, "r²SCAN+rVV10": -0.05, "optB88-vdW": -0.05, "RPBE": -0.2}}]}]}, "competing_reactions": {"fastest_steps_of_each_reactant_and_ligand": {"NiCp2*": [{"step": "NiCp2* → Ni(Cp)* + (Cp)*", "values": "as above"}, {"step": "NiCp2* → Ni(cyclo[CCHCHCHCH])(Cp)* + H*", "rev-vdW-DF2": [-2.35, 0.97, 4.0, 5.6, 6.8], "r²SCAN+rVV10": [-2.51, 1.0, 3.7, 5.4, 6.6], "optB88-vdW": [-2.1, 1.02, 3.5, 5.2, 6.4], "RPBE": [-1.34, 1.12, 2.4, 4.3, 5.7], "bonds_at_the_saddle": "C–H 1.98 Å", "log10_prefactor": 14.2}, {"step": "NiCp2* + H* → Ni(Cp)* + CpH*", "note": "Its top isn't a converged saddle, but is held where a learned potential's was.", "rev-vdW-DF2": [-2.84, 1.0, 3.3, 4.8], "r²SCAN+rVV10": [-2.92, 1.03, 3.2, 5.1, 6.4], "optB88-vdW": [-2.81, 1.17, 1.8, 3.9, 5.4], "RPBE": [-2.06, 1.32, 0.2, 2.6, 4.3], "log10_prefactor": 14.2}, {"step": "NiCp2* → NiCp2(g)", "rev-vdW-DF2": [1.74, 1.74, 0.0, 3.1, 5.3], "r²SCAN+rVV10": [1.61, 1.61, 1.4, 4.3, 6.3], "optB88-vdW": [1.68, 1.68, 0.7, 3.7, 5.7], "RPBE": [0.43, 0.43, 13.0, 13.1, 13.1], "log10_prefactor": 18.4}], "SiCl4*": [{"step": "SiCl4* → SiCl3* + Cl*", "values": "as above"}, {"step": "SiCl4* → SiCl4(g)", "rev-vdW-DF2": [0.95, 0.95, 6.8, 8.4, 9.4], "r²SCAN+rVV10": [1.14, 1.14, 4.7, 6.6, 8.0], "optB88-vdW": [0.99, 0.99, 6.4, 8.0, 9.1], "RPBE": [-0.09, 0.0, 13.0, 13.1, 13.1], "log10_prefactor": 16.7}], "H2*": [{"step": "H2* → 2 H*", "values": "as above"}, {"step": "H2* → H2(g)", "values": "as above"}], "(Cp)*": [{"step": "(Cp)* → cyclo[CCHCHCHCH]* + H*", "rev-vdW-DF2": [0.65, 1.02, 2.5, 4.3, 5.6], "r²SCAN+rVV10": [0.5, 0.87, 4.2, 5.7, 6.7], "optB88-vdW": [0.74, 1.11, 1.6, 3.5, 4.9], "RPBE": [0.62, 1.07, 2.0, 3.9, 5.2], "bonds_at_the_saddle": "C–H 1.82 Å", "log10_prefactor": 13.3}, {"step": "(Cp)* → CHCHCHCHCH*", "rev-vdW-DF2": [0.86, 1.07, 1.0, 2.9, 4.3], "r²SCAN+rVV10": [0.86, 1.11, 0.6, 2.6, 4.0], "optB88-vdW": [0.87, 1.1, 0.7, 2.7, 4.1], "RPBE": [0.92, 1.13, 0.4, 2.4, 3.9], "bonds_at_the_saddle": "C–C 2.09 Å", "log10_prefactor": 12.4}]}, "the_precursor_alone": {"about": "One dose and purge of the precursor on the clean face at 400 °C, in rev-vdW-DF2's simulation.", "gases_given_off_less_taken_up_per_nm2": {"H2(g)": 3.5, "NiCp2(g)": -1.9, "C2H2(g)": 0.02}, "left_on_each_nm2": {"cyclo[CCCHCHCH]*": 2.9, "cyclo[CH(Si)CHCHCHCH]*": 0.53, "CHCHC*": 0.42, "C2*": 0.4, "Ni*": 0.35}, "one_of_its_routes": "12/7 Ni2Si(s) + NiCp2(g) → 1/7 Ni31Si12(s) + 2 cyclo[CCCHCHCH]* + 2 H2(g)", "steps": [{"step": "NiCp2(g) → NiCp2*", "values": "as above"}, {"step": "NiCp2* → Ni(Cp)* + (Cp)*", "values": "as above"}, {"step": "Ni(Cp)* → Ni(cyclo[CCHCHCHCH])* + H*", "times": "2", "values": "as above"}, {"step": "Ni(cyclo[CCHCHCHCH])* → Ni* + cyclo[CCHCHCHCH]*", "times": "2", "values": "as above"}, {"step": "Ni* + (Cp)* → Ni(Cp)*", "rev-vdW-DF2": [-0.34, 0.25, 9.7, 10.2, 10.6], "r²SCAN+rVV10": [-0.47, 0.18, 10.5, 10.9, 11.1], "optB88-vdW": [-0.32, 0.26, 9.6, 10.1, 10.5], "RPBE": [-0.31, 0.23, 9.9, 10.4, 10.8], "bonds_at_the_saddle": "Ni–C 2.86 Å", "log10_prefactor": 12.5}, {"step": "cyclo[CCHCHCHCH]* → cyclo[CCCHCHCH]* + H*", "times": "2", "rev-vdW-DF2": [0.2, 0.76, 6.9, 8.1, 8.9], "r²SCAN+rVV10": [0.19, 0.83, 6.1, 7.4, 8.3], "optB88-vdW": [0.21, 0.79, 6.6, 7.8, 8.7], "RPBE": [0.29, 0.81, 6.4, 7.7, 8.5], "bonds_at_the_saddle": "C–H 1.85 Å", "log10_prefactor": 14.8}, {"step": "2 H* → H2*", "times": "2", "values": "as above"}, {"step": "H2* → H2(g)", "times": "2", "values": "as above"}, {"step": "Ni* → Ni(s)", "values": "as above"}, {"step": "31/7 Ni2Si(s) → 2/7 Ni31Si12(s) + Si*", "times": "0.3871", "values": "as above"}, {"step": "Ni(s) + Si* → NiSi(s)", "values": "as above"}, {"step": "31/19 NiSi(s) → 1/19 Ni31Si12(s) + Si*", "times": "0.6129", "values": "as above"}]}, "by_thermodynamics": {"about": "Each reactant's most favourable overall reaction by itself or with the film, whatever its rate, among the calculated solids and this network's gases, by rev-vdW-DF2's free energy at 300 °C.", "NiCp2": {"reaction": "12/7 Ni2Si(s) + NiCp2(g) → 1/7 Ni31Si12(s) + 15/2 C(s) + 5/2 CH4(g)", "electronic energy, and free energy at 200, 300 and 400 °C with each gas at 1 bar, in eV": {"rev-vdW-DF2": [-5.71, -6.38, -6.51, -6.63], "r²SCAN+rVV10": [-5.51, -6.18, -6.31, -6.43], "optB88-vdW": [-5.83, -6.5, -6.63, -6.75], "RPBE": [-4.53, -5.2, -5.33, -5.45]}, "agreement": "The functionals agree on the sign at 300 °C, where they differ by up to 1.30 eV, or 21% of its mean size."}, "SiCl4": "none", "H2": "none"}, "decomposition_in_the_gas": {"method": "Single points in Gaussian bases in our DFT code, on PBE0-D3(BJ) structures, for the single steps that a search with the learned potential OrbMol-v2 found likeliest. Saddles have transition-state theory's rates, and bonds that break without one a ceiling, from rejoining at every collision. The rates are for 10 Pa of the vapour in 100 Pa of N2, and are forward ones alone, so less is lost where the products rejoin. Surfaces, chains and routes of several steps aren't counted, and can be far faster. Against 5 measured rates of silanes' and aluminium alkyls' eliminations at high pressure, the rates were off by a mean factor of 18.1 in ωB97M-V, 19.8 in PBE0-D3(BJ) and 86.0 in r²SCAN-D4. As free-energy barriers, in ωB97M-V, 8 differences between them of over 0.2 eV (0.68 on average) were 29% off, and 100% had the right sign. So ωB97M-V missed our pass mark (tenfold, with differences under 50% off and 85% right in sign). No transition metal's rate was checked, nor the slowing at low pressure. These rates aren't in the simulation.", "NiCp2": {"fastest_at_400_°C": "NiCp2 → NiCp + Cp", "doubts": ["Some of these results are doubtful; see the notes after them."], "log10 of a ceiling on the calculated channels' forward rate per second at 200, 300 and 400 °C": {"ωB97M-V": [-16.3, -10.0, -5.5], "PBE0-D3(BJ)": [-17.3, -10.8, -6.2], "r²SCAN-D4": [-20.6, -13.5, -8.5], "ωB97M(2)": [-19.8, -12.8, -7.9], "CCSD(T)": [-20.6, -13.5, -8.5]}, "notes_on_the_results": {"doubts": ["ωB97M-V's energy of NiCp2 → NiCp + Cp is 38 kJ/mol below CCSD(T)'s 390 (both electronic), so the main value is unsure."]}}, "SiCl4": {"fastest_at_400_°C": "SiCl4 → SiCl3 + Cl", "log10 of a ceiling on the calculated channels' forward rate per second at 200, 300 and 400 °C": {"ωB97M-V": [-33.7, -25.2, -19.3], "PBE0-D3(BJ)": [-31.8, -23.6, -18.0], "r²SCAN-D4": [-31.6, -23.5, -17.9], "ωB97M(2)": [-33.3, -24.9, -19.1], "CCSD(T)": [-32.7, -24.4, -18.6]}}, "H2": {"fastest_at_400_°C": "H2 → 2 H", "log10 of a ceiling on the calculated channels' forward rate per second at 200, 300 and 400 °C": {"ωB97M-V": [-39.8, -31.6, -25.8], "PBE0-D3(BJ)": [-38.0, -30.1, -24.5], "r²SCAN-D4": [-39.4, -31.3, -25.6], "ωB97M(2)": [-39.8, -31.6, -25.8], "CCSD(T)": [-40.2, -31.9, -26.1]}}}}, "simulated_growth": {"about": "Simulated every 25 °C. Growth is the metal's atoms a nm² in the last cycle, and counts from 0.15. It's unlimited, as in chemical vapour deposition, if it's over 30 or if a dose of the precursor by itself still deposits over a quarter as much after 200 to 1,900 s of it, on the shared steps, which lack any traps or routes that this cycle's add. That deposit may then still be changing, by tenfold or more. What one reactant deposits otherwise is named at about that share, and etching is a net loss of the metal. Such rates assume an endless supply of gas. Self-limited growth needn't be saturated, since the cycle may clear the residues that stop a reactant by itself. A window is where growth is self-limited, the metal's share of the deposit is within 9 at.% of the film's, the precursor doesn't go on depositing with its residues, and no foreign solid is named. One is named only if it's favoured at the end of every dose (in unlimited growth, of the precursor's), among the elements and the incomplete set of compounds, nearly all binary, that were calculated. The face also has to hold over one atom a nm² of each of its foreign elements, even if only in whole ligands, so a solid may be favoured within a window too. Of several, the one that gains most for each of its atoms is named, though another may be more stable. All four functionals put every checked deposition from a halide, a carbonyl or RuO4 too far uphill, by about half of its enthalpy's mean size, so a lack of growth, or etching, may be false even where they agree.", "doubt": "The precursor's carbon has no sink in the model's main runs, so any that stays shuts the face, and limits the growth by assumption. A lack of deposition by the precursor alone, or a window's upper end, is therefore no sign that it's stable. In the other limit, if its carbon can also become graphite with no barrier, which may be too easy, the precursor alone first goes on depositing at 450 °C in rev-vdW-DF2. Only bare C atoms and chains become graphite, so any other fragments can jam the face, and delay that by over 100 K. In rev-vdW-DF2 at 300 to 400 °C a dose converts or removes nearly all of the main solid in the one layer within reach, so with a deeper reach it might go on. Whether rev-vdW-DF2 has a window rests on which adsorbates are assumed to crowd each other.", "rev-vdW-DF2": {"outcomes": {"50 to 150 °C": "no growth of Ni2Si", "175 to 275 °C": "self-limited growth", "300 to 400 °C": "self-limited growth; a dose converts or removes nearly all of the main solid within reach, so the amounts may depend on that assumed depth", "425 to 600 °C": "self-limited growth", "625 °C": "etching", "650 °C": "etching; a dose converts or removes nearly all of the main solid within reach, so the amounts may depend on that assumed depth"}, "°C": [100, 150, 200, 250, 300, 350, 400], "Ni in a cycle": [0, 0.011, 1.1, 1.4, 2.1, 2.5, 1.8], "Si in a cycle": [0, 0, 0.57, 0.67, 1.0, 1.2, 0.88], "Ni from the precursor alone, with no sink for its carbon": [0, 0, 0, 0, 0, 0, 0], "Ni from the precursor alone, if its residues can form solids, and its carbon graphite, with no barrier": [0, 0, 0, 0, 0, 0, 0.022], "C left in broken ligands by its first dose": [15, 15, 15, 14, 15, 18, 19], "at_150_°C_where_the_cycles_give_no_growth": {"left_on_each_nm2": {"cyclo[CH(Si)CHCHCHCH]*": 2.7, "Ni(cyclo[CCHCHCHCH])(Cp)*": 1.7, "Si*": 0.053}, "most_limiting_step": "Ni(Cp)* → Ni* + (Cp)*, in the dose and purge of NiCp2. Its barrier on the bare face is 0.60 eV. Made ten times faster both ways, it raises the growth a few cycles later from 0.011 to 0.76, the most of 9 tried that pile up no residue. Over the last 20 of 200 more cycles the mean growth is 1.2 with that haste, and 0.0064 without. It makes a bare adatom, which real growth may not need."}}, "r²SCAN+rVV10": {"outcomes": {"50 to 125 °C": "no growth of Ni2Si", "150 to 600 °C": "self-limited growth", "625 °C": "etching", "650 °C": "etching; a dose converts or removes nearly all of the main solid within reach, so the amounts may depend on that assumed depth"}, "°C": [100, 150, 200, 250, 300, 350, 400], "Ni in a cycle": [0.012, 0.43, 0.98, 0.66, 0.79, 1.8, 1.9], "Si in a cycle": [0.016, 0.21, 0.49, 0.33, 0.39, 0.89, 0.93], "Ni from the precursor alone, with no sink for its carbon": [0, 0, 0, 0, 0.0071, 0, 0], "Ni from the precursor alone, if its residues can form solids, and its carbon graphite, with no barrier": [0, 0, 0, 0, 0.007, 0, 0.0067], "still_changing_in_the_last_cycle": "100 °C", "C left in broken ligands by its first dose": [12, 13, 13, 12, 15, 15, 14], "at_125_°C_where_the_cycles_give_no_growth": {"left_on_each_nm2": {"cyclo[CH(Si)CHCHCHCH]*": 2.7, "Ni(cyclo[CCHCHCHCH])(Cp)*": 1.7}, "most_limiting_step": "SiCl4* → SiCl3* + Cl*, in the dose and purge of SiCl4. Its barrier on the bare face is 0.45 eV. Made ten times faster both ways, it raises the growth a few cycles later from 0.0018 to 0.0034, the most of 13 tried that pile up no residue. Over the last 20 of 200 more cycles the mean growth is 0.004 with that haste, and 0.0018 without."}}, "optB88-vdW": {"outcomes": {"50 to 125 °C": "no growth of Ni2Si", "150 to 200 °C": "self-limited growth; a dose converts or removes nearly all of the main solid within reach, so the amounts may depend on that assumed depth", "225 to 250 °C": "self-limited growth", "275 to 350 °C": "self-limited growth; a dose converts or removes nearly all of the main solid within reach, so the amounts may depend on that assumed depth", "375 to 525 °C": "self-limited growth", "550 °C": "self-limited growth, off the film's composition", "575 °C": "no growth of Ni2Si", "600 °C": "etching", "625 to 650 °C": "etching; a dose converts or removes nearly all of the main solid within reach, so the amounts may depend on that assumed depth"}, "°C": [100, 150, 200, 250, 300, 350, 400], "Ni in a cycle": [0, 1.3, 1.5, 1.9, 2.5, 2.2, 1.6], "Si in a cycle": [0, 0.64, 0.76, 0.94, 1.2, 1.1, 0.63], "Ni from the precursor alone, with no sink for its carbon": [0, 0, 0, 0, 0.0051, 0, 0], "Ni from the precursor alone, if its residues can form solids, and its carbon graphite, with no barrier": [0, 0, 0, 0, 0.0054, 0.0065, 0.025], "C left in broken ligands by its first dose": [15, 15, 14, 14, 16, 20, 18], "at_125_°C_where_the_cycles_give_no_growth": {"left_on_each_nm2": {"cyclo[CH(Si)CHCHCHCH]*": 2.1, "Ni(cyclo[CCHCHCHCH])(Cp)*": 1.7, "cyclo[CH(SiCl2)CHCHCHCH]*": 0.41}, "most_limiting_step": "The face is still slowly filling with C, of which the doses remove less than they bring."}}, "RPBE": {"outcomes": {"50 to 575 °C": "no growth of Ni2Si", "600 to 650 °C": "etching"}, "°C": [100, 150, 200, 250, 300, 350, 400], "Ni in a cycle": [0, 0, 0, 0, 0, 0, 0], "Si in a cycle": [0, 0, 0, 0, 0, 0, 0], "Ni from the precursor alone, with no sink for its carbon": [0, 0, 0, 0, 0, 0, 0], "Ni from the precursor alone, if its residues can form solids, and its carbon graphite, with no barrier": [0, 0, 0, 0, 0, 0, 0], "C left in broken ligands by its first dose": [0, 0, 0, 0, 0, 0, 0], "at_400_°C_where_the_cycles_give_no_growth": {"left_on_each_nm2": {"Si*": 1.3}, "most_limiting_step": "NiCp2* → Ni(cyclo[CCHCHCHCH])(Cp)* + H*, in the dose and purge of NiCp2. Its barrier on the bare face is 1.12 eV. Made ten times faster both ways, it raises the growth a few cycles later from 0.00016 to 0.00066, the most of 24 tried that pile up no residue. Over the last 20 of 200 more cycles the mean growth is 0.00061 with that haste, and 0.00011 without."}}, "rev-vdW-DF2, if every adsorbate crowds every other": {"50 to 200 °C": "no growth of Ni2Si", "225 to 475 °C": "self-limited growth, off the film's composition", "500 to 600 °C": "self-limited growth", "625 to 650 °C": "self-limited growth, off the film's composition"}, "rev-vdW-DF2, if a metal atom can join or leave the film with one halogen, as at a kink": {"50 to 150 °C": "no growth of Ni2Si", "175 to 275 °C": "self-limited growth", "300 to 400 °C": "self-limited growth; a dose converts or removes nearly all of the main solid within reach, so the amounts may depend on that assumed depth", "425 to 600 °C": "self-limited growth", "625 °C": "etching", "650 °C": "etching; a dose converts or removes nearly all of the main solid within reach, so the amounts may depend on that assumed depth"}}, "one_simulated_cycle": {"about": "Cycle 9 of rev-vdW-DF2's simulation at 300 °C, on each nm². Only the largest amounts are given.", "doses": [{"dose": "NiCp2", "gases_given_off_less_taken_up": {"NiCp2(g)": -2.1, "H2(g)": 0.26}, "left_after_its_purge": {"cyclo[CH(Si)CHCHCHCH]*": 2.1, "Ni(cyclo[CCHCHCHCH])(Cp)*": 1.2, "cyclo[CCCHCHCH]*": 0.97, "Ni*": 0.15}, "change_in_solids": {"Ni2Si(s)": -4.7, "Ni31Si12(s)": 0.31, "Ni3Si(s)": 0.19, "Ni3Si2(s)": -0.025}}, {"dose": "SiCl4", "gases_given_off_less_taken_up": {"SiCl4(g)": -1.1, "HCl(g)": 0.97, "H2(g)": 0.45}, "left_after_its_purge": {"cyclo[CCCHCHCH]*": 2.2, "cyclo[CH(SiCl2)CHCHCHCH]*": 1.0, "Cl*": 0.82, "cyclo[CH(Si)CHCHCHCH]*": 0.78, "Ni(cyclo[CCHCHCHCH])(Cp)*": 0.63, "cyclo[CH(SiCl)CHCHCHCH]*": 0.17}, "change_in_solids": {"Ni2Si(s)": 4.1, "Ni31Si12(s)": -0.23, "Ni3Si(s)": -0.16}}, {"dose": "H2", "gases_given_off_less_taken_up": {"H2(g)": -5.0, "CpH(g)": 4.0, "HCl(g)": 3.2, "cyclo[CH2CH2CH2CHCH](g)": 0.1, "SiHCl3(g)": 0.018}, "left_after_its_purge": {"cyclo[CCCHCHCH]*": 1.3, "Si*": 1.3}, "change_in_solids": {"Ni2Si(s)": 1.6, "Ni31Si12(s)": -0.083, "Ni3Si2(s)": 0.027, "Ni3Si(s)": -0.023}}]}, "simulated_window_up_to_400_°C": {"rev-vdW-DF2": "175 to 400 °C", "r²SCAN+rVV10": "150 to 400 °C", "optB88-vdW": "150 to 400 °C", "RPBE": "none", "agreement": "The functionals disagree on whether there is one.", "rev-vdW-DF2, if every adsorbate crowds every other": "none", "rev-vdW-DF2, if a metal atom can join or leave the film with one halogen, as at a kink": "175 to 400 °C", "what the precursor's own deposition leaves of each window if its carbon can also become graphite with no barrier": {"rev-vdW-DF2": "175 to 400 °C", "r²SCAN+rVV10": "150 to 400 °C", "optB88-vdW": "150 to 400 °C"}, "caveat": "Within rev-vdW-DF2's window, a long dose of the precursor by itself favours solid C. It might go on decomposing on that solid, which the model can't show, so a real window may end far lower.", "solids_within_a_cycle": "At 300 °C rev-vdW-DF2 favours solid C after NiCp2, by 1.28 eV an atom; and C after SiCl4, by 1.05 eV an atom. The model keeps such atoms on top, for another dose to remove, so a real film may be less pure, or that solid."}}